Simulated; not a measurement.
{"formula": "Sr2NpTiO6", "space_group": "C2/m", "property": "Bader charges", "method": {"name": "r²SCAN+U (U = 1 eV on Np and 1.4 eV on Ti), with Bader's analysis of the density", "program": "our DFT code", "known_error": "In our tests on over 100 crystals, our DFT code's and VASP's mean charges of an element differed by 0.01 e in the median, and by about 0.3 e at most, in perchlorates, where our DFT code's match a calculation with all the electrons."}, "notes": ["A Bader charge is not an oxidation state: in a salt it's usually smaller, and in an alloy it also counts how the atoms share the space.", "Our own script averages the atoms' charges, and gives any maximum of the density on a bond between two like atoms of a non-metal or metalloid to those atoms.", "The values leave out spin–orbit coupling.", "The remaining notes are on the crystal's structure and ground state.", "The ground state's moments on neptunium are the spins alone, without the orbital moments that spin–orbit coupling brings. The real moments on neptunium, and their order, may be quite different, or they may vanish.", "With spin–orbit coupling a gap in r²SCAN+U is usually too narrow, so it needn't be nearer the real one than the gap without.", "r²SCAN+U can choose the wrong magnetic order, or give one to a crystal that really has none."], "structure": {"cell": {"a": 9.992, "b": 5.81, "c": 5.862, "beta": 124.98}, "sites": [["Sr", "4i", 0.2472, 0, 0.7351], ["Np", "2a", 0, 0, 0], ["Ti", "2d", 0, 0.5, 0.5], ["O", "4i", 0.2659, 0, 0.1816], ["O", "8j", 0.047, 0.2622, 0.3138]], "relaxed_in": "r²SCAN+U (U = 1 eV on Np and 1.4 eV on Ti)", "starting_structure": "a calculated one from the Open Quantum Materials Database"}, "values": {"mean_charges_e": {"Sr": 1.62, "Np": 2.44, "Ti": 2.39, "O": -1.34}, "mean_basin_volumes_Å3": {"Sr": 16.7, "Np": 15.8, "Ti": 6.8, "O": 13.9}}, "ground_state": {"method": "r²SCAN+U", "program": "our DFT code", "energy_above_hull_meV_per_atom": 54, "magnetic_order": "antiferromagnetic"}, "notes_on_the_results": {"notes": ["The remaining notes are on the crystal's structure and ground state.", "The crystal's relaxation began in space group P-1 with 10 atoms in the primitive cell, and ended within 0.03 Å of the higher symmetry of space group C2/m."]}, "run_times": {"this_property": ["Our DFT code, r²SCAN+U single point with Bader charges (20 atoms, 192 k-points, spin-polarised): 2.2 min on 16 vCPUs (Intel Xeon)."]}}